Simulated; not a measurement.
{"formula": "AlVO3", "space_group": "P2_1/m", "property": "lattice thermal conductivity", "of": {"temperature_K": 300}, "method": {"name": "the phonons' Boltzmann equation with three-phonon, four-phonon and isotope scattering but none by spins, and wave-like tunnelling between branches, on forces from r²SCAN+U", "program": "The DFT code, phono3py 4.13 and FourPhonon 1.3, with our own scripts for the force constants", "known_error": "In our test of r²SCAN near 300 K on 44 crystals that are bonded in three dimensions, it lay typically 13% above single crystals' measured values and 50% above polycrystals', and one in ten was off by a factor of 2. None of those was a metal or a magnet, or held hydrogen."}, "notes": ["The conductivity is a mean over directions, for the perfect lattice as it is at 0 K, whether or not that survives to this temperature.", "The force constants were fitted to the forces in 70 randomly displaced supercells, with Born charges found by perturbation theory with PBEsol+U, on the crystal as relaxed in that, with a U of 2.4 eV on V.", "The strongest bonds set the cubic forces' share, which says little of a loosely held atom.", "The carriers' medians are weighted by the heat that each mode carries, and that of the free path needn't be the product of the other two. These medians follow whichever modes still carry the heat, so more scattering can raise them.", "Branches are counted from the lowest at each wavevector.", "The phonons' mesh has 945 wavevectors, and a listed mode's share of the heat is that of all its equivalent wavevectors together. The modes nearest Γ also stand for the longer waves that the mesh misses, so their shares, and those of the lowest frequencies, depend on the mesh.", "Tunnelling between branches is in the conductivity, and is left out of the shares of the heat and of the medians.", "The grains' walls are taken to scatter every phonon. The values by axis within one grain include tunnelling.", "The crystal is taken as perfectly ordered, and any mixing of its elements on one kind of site, as in a solid solution, would usually lower the conductivity, and greatly if their masses differ widely.", "An element's sites are numbered in the order in which the structure lists them.", "The heat capacity and the diffusivity too are the vibrations' alone.", "Wavevectors q are in the reciprocal axes of the conventional cell.", "The remaining notes are on the crystal's structure and ground state.", "In our tests on oxides, the gap in r²SCAN with a U missed measured ones by 0.5 eV on average, and was about as often too wide as too narrow.", "r²SCAN+U can choose the wrong magnetic order, or give one to a crystal that really has none."], "structure": {"cell": {"a": 5.028, "b": 3.107, "c": 7.105, "beta": 103.34}, "sites": [["Al", "2e", 0.1394, 0.25, 0.153], ["V", "2e", 0.2806, 0.25, 0.5867], ["O", "2e", 0.4559, 0.25, 0.3548], ["O", "2e", 0.8037, 0.25, 0.9485], ["O", "2e", 0.9592, 0.25, 0.3497]], "relaxed_in": "r²SCAN+U (U = 1 eV on V)", "starting_structure": "a calculated one from the Alexandria database"}, "values": {"conductivity_W_per_m_K": 26, "conductivity_by_axis_W_per_m_K": {"a": 22, "b": 32, "c": 22}, "principal_conductivities_W_per_m_K": [20, 25, 32], "isotopically_pure_conductivity_W_per_m_K": 26, "conductivity_in_100_nm_grains_W_per_m_K": 14, "conductivity_by_axis_within_one_100_nm_grain_W_per_m_K": {"a": 12, "b": 20, "c": 11}, "frequency_below_which_heat_is_carried_in_100_nm_grains_cm-1": {"50%": 159, "90%": 341}, "percent_of_heat_by_the_lowest_three_branches_in_100_nm_grains": 60, "lattice_thermal_diffusivity_mm2_per_s": 9.8, "isochoric_heat_capacity_MJ_per_m3_K": 2.61, "heat_carriers": {"median_free_path_nm": 62, "median_speed_km_per_s": 4.3, "median_lifetime_ps": 12, "percent_of_heat_capacity_that_carries_half_the_heat": 1.3}, "frequency_below_which_heat_is_carried_cm-1": {"50%": 96, "90%": 265}, "percent_of_heat_by_frequency_cm-1": {"0 to 50": 17, "50 to 100": 33, "100 to 150": 17, "150 to 200": 12, "200 to 250": 9, "250 to 300": 4, "300 to 350": 2, "350 to 400": 2, "over 400": 4}, "percent_of_heat_by_branch": {"1": 23, "2": 32, "3": 21, "4": 5, "5": 5, "6": 3, "7 to 30": 11}, "modes_that_carry_the_most_heat": [{"branch": 2, "at": "q = (0, 0, 1/7)", "equivalent_wavevectors": 2, "frequency_cm-1": 34, "speed_km_per_s": 5.0, "lifetime_ps": 300, "percent_of_heat": 4.2}, {"branch": 2, "at": "q = (1/9, 0, −1/7)", "equivalent_wavevectors": 2, "frequency_cm-1": 37, "speed_km_per_s": 6.2, "lifetime_ps": 100, "percent_of_heat": 2.4}, {"branch": 2, "at": "q = (1/9, 1/15, −1/7)", "equivalent_wavevectors": 4, "frequency_cm-1": 63, "speed_km_per_s": 5.7, "lifetime_ps": 66, "percent_of_heat": 2.1}, {"branch": 2, "at": "q = (0, 1/15, 0)", "equivalent_wavevectors": 2, "frequency_cm-1": 40, "speed_km_per_s": 5.5, "lifetime_ps": 110, "percent_of_heat": 2.0}, {"branch": 3, "at": "q = (0, 1/15, 1/7)", "equivalent_wavevectors": 4, "frequency_cm-1": 84, "speed_km_per_s": 8.2, "lifetime_ps": 28, "percent_of_heat": 1.9}, {"branch": 3, "at": "q = (1/9, 0, 0)", "equivalent_wavevectors": 2, "frequency_cm-1": 68, "speed_km_per_s": 8.7, "lifetime_ps": 36, "percent_of_heat": 1.7}, {"branch": 3, "at": "q = (0, 1/15, 0)", "equivalent_wavevectors": 2, "frequency_cm-1": 60, "speed_km_per_s": 8.2, "lifetime_ps": 42, "percent_of_heat": 1.7}, {"branch": 3, "at": "q = (1/9, 0, −1/7)", "equivalent_wavevectors": 2, "frequency_cm-1": 70, "speed_km_per_s": 8.6, "lifetime_ps": 38, "percent_of_heat": 1.6}], "heat_capacity_weighted_anharmonic_linewidth_percent_of_frequency": 1.1, "cubic_forces_at_classical_thermal_displacements_percent_of_harmonic": 13, "four_phonon_percent_of_heat_carrying_phonons_scattering": 2, "tunnelling_percent_of_conductivity": 1}, "ground_state": {"method": "r²SCAN+U", "program": "dft", "energy_above_hull_meV_per_atom": 94, "magnetic_order": "antiferromagnetic"}, "notes_on_the_results": {"notes": ["The direction of the lowest principal value lies 36° from a.", "The forces are those of the antiferromagnetic state that was calculated, at 0 K. Its spins or orbitals then have less symmetry than the crystal, so the fit averages the force constants over their domains, and misses the harmonic forces by 0.9%. Heat that the spins carry is left out, and so is their scattering of phonons. That scattering would lower the lattice's part, above all where the spins are disordered. In our test at 300 K, MnF₂, MnO and MnTe, and NiO and Fe₂O₃ with a U, came out at 0.7 to 1.4 times their measured conductivities, but Cr₂O₃ at 3.4 times.", "The conductivity would be 3% higher without four-phonon scattering, and 1% lower in the relaxation-time approximation.", "Our own correction for the longest sound waves, which phono3py's mesh samples poorly, gives 13% of the conductivity.", "By the fitted force constants, the lowest optical mode at Γ is 189 cm⁻¹, moving the atoms mostly along a, with 64% of its kinetic energy on O (46% on O2 and 11% on O1), 22% on V and 14% on Al; and the lowest mode of the waves that double the cell, at q = (0, 0, 1/2), is 38 cm⁻¹, moving the atoms mostly along a, with 52% of its kinetic energy on V, 35% on O (17% on O1 and 14% on O3) and 13% on Al. Under 40 cm⁻¹ the fit can be off by tens of cm⁻¹, and can hide a weak instability. A mode can be low because its atoms are heavy, so these shares needn't show which atom is held most loosely.", "A separate calculation of its harmonic spectrum, by frozen waves, found no imaginary mode at its own wavevectors.", "The remaining notes are on the crystal's structure and ground state.", "Another structure of this formula, one from the Materials Project in space group R-3, lies 71 meV per atom below the crystal."]}, "run_times": {"this_property": ["Drawing of randomly displaced supercells: 3 s on 4 vCPUs (AMD EPYC).", "r²SCAN+U single point, 74 runs (spin-polarised): from 13 s (60 atoms, 4 k-points) to 65 s (100 atoms, 2×2×2 k-mesh) on 16 vCPUs (AMD EPYC), summing to 41 min.", "PBEsol+U single point, 4 runs (20 atoms, spin-polarised): from 10 s (24 k-points, light settings) to 16 s (40 k-points) on 4 vCPUs (AMD EPYC), summing to 49 s.", "PBEsol+U single point (20 atoms, 192 k-points, spin-polarised): 21 s on 16 vCPUs (AMD EPYC).", "PBEsol+U search for the lowest filling of the orbitals, 2 runs (20 atoms, 12 k-points, spin-polarised, light settings): 8 to 14 s each on 4 vCPUs (AMD EPYC).", "PBEsol+U relaxation (20 atoms, 40 k-points, spin-polarised, 5 steps): 18 s on 16 vCPUs (AMD EPYC).", "PBEsol+U single point with band energies, 2 runs (20 atoms, 192 k-points, spin-polarised): 26 s (bands at 155 k-points) and 26 s (bands at 90 k-points) on 16 vCPUs (AMD EPYC).", "PBEsol+U DFPT permittivity and Born charges with their ground state (20 atoms, 72 k-points, further k-points of its own for the field's response, spin-polarised): 28 s on 16 vCPUs (AMD EPYC).", "phono3py and FourPhonon, phonon Boltzmann transport with three-phonon scattering and randomly sampled four-phonon processes, after a fit of force constants to given forces (10 atoms, 945 three-phonon q-points): 5.4 min on 16 vCPUs (AMD EPYC).", "Together these used 13 vCPU-hours."]}}